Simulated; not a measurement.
{"formula": "ReAl6", "space_group": "Cmcm", "property": "orbital make-up of the electronic states", "method": {"name": "r²SCAN, with Löwdin's projections of the states", "program": "our DFT code", "known_error": "In our tests on 61 crystals, our DFT code and VASP agreed within 0.05 eV on a centre and 1 point on a share nine times in ten, but another choice of orbitals often changes a share by 10 to 60% of itself, and typically moves a centre by 0.1 eV, or by 0.3 for an early metal's d and 0.7 for a metal's p."}, "notes": ["Our DFT code projects the states on free atoms' orbitals, made orthogonal by Löwdin's method, and our own script averages over energy, so counts and shares are approximate.", "A shell's centre is the mean energy of the middle 80% of its filled states, over all its element's atoms, and its marks are the means around their 10% and 90% points. Its count includes its share of the bonds, so a formally empty shell has one too.", "Energies are from the Fermi level, and states are counted down to −12 eV, or −17 for Al 3p. A shell may have gaps between its marks, so its centre is a mean and needn't be a level. Weight in a distant band can pull a mark far out, and the centre too.", "Densities of states are of both spins, and are converged to about 5%, except beside narrow peaks and in dips. Those at the Fermi level are averaged over about 0.1 eV, so beside a steep edge they take in its tail.", "The rest of the states lies in shells that aren't named, such as most elements' outer s, or in no orbital, as between the atoms. Most metals' empty p shells aren't projected on, so their neighbours' counts and shares take in part of that weight.", "These states are calculated without spin–orbit coupling, which would split Re 5d."], "values": {"filled_shells": {"Re 5d": {"electrons_per_atom": 6.6, "centre_eV": -2.69, "lower_mark_eV": -5.1, "upper_mark_eV": -0.9}, "Al 3p": {"electrons_per_atom": 2.1, "centre_eV": -4.19, "lower_mark_eV": -8.5, "upper_mark_eV": -0.9}}, "states_at_the_fermi_level_per_eV_per_atom": 0.2, "mean_states_per_eV_per_atom_in_ranges_from_the_fermi_level": {"−1.5 to 0 eV": 0.42, "−0.3 to 0 eV": 0.2, "0 to 0.3 eV": 0.22, "0 to 1.5 eV": 0.29}, "shares_at_the_fermi_level_percent": {"Al 3p": 55, "Re 5d": 25, "the rest": 20}, "states_at_the_fermi_level_per_eV_per_atom_of_its_element": {"Re 5d": 0.34, "Al 3p": 0.13}}, "structure": {"cell": {"a": 7.592, "b": 6.573, "c": 8.99}, "sites": [["Re", "4c", 0, 0.0425, 0.25], ["Al", "8e", 0.1754, 0, 0], ["Al", "8f", 0, 0.3675, 0.1004], ["Al", "8g", 0.1808, 0.7078, 0.25]], "relaxed_in": "r²SCAN", "starting_structure": "a calculated one from the Materials Project"}, "ground_state": {"method": "r²SCAN", "program": "our DFT code", "energy_above_hull_meV_per_atom": 15, "magnetic_order": "none"}, "notes_on_the_results": {"notes": ["Within 1.5 eV of the Fermi level the density of states, per eV and atom and averaged over about 0.1 eV, is highest (0.68) at −1.05 eV. It stays above half of that from −1.58 to −0.63 eV, which reaches beyond those 1.5 eV. Within 1.5 eV of the Fermi level it is lowest (0.20) at the Fermi level."]}, "run_times": {"this_property": ["Our DFT code, r²SCAN single point with density of states (14 atoms, 196 k-points, 1,352-point k-mesh for the density of states): 16 s on 16 vCPUs (AMD EPYC)."]}}